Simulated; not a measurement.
{"formula": "Ba2MgF6", "space_group": "I4/mmm", "property": "phonon spectrum", "method": {"name": "harmonic phonons by finite displacements in r²SCAN", "program": "Our DFT code for the forces and phonopy 4.13 for the interpolation, with our own scripts for the force constants and sums", "known_error": "In our tests of r²SCAN, 11 of 136 crystals with a measured structure had an imaginary mode, and in 7 crystals whose lowest mode was at 20i to 73i cm⁻¹, VASP's lay within 9 cm⁻¹ of it."}, "notes": ["The force constants are from frozen waves at 10 distinct wavevectors, on a superlattice that is at least 11 Å across.", "The LO–TO splitting is from Born charges and ε∞ found by perturbation theory in our DFT code with r²SCAN.", "The optical frequencies at Γ are without the shift of the longitudinal modes.", "The zone's boundary is listed only where a wave doubles the cell.", "The dispersion's lines are in the reciprocal axes of the conventional cell, and run from Γ up to the wave that doubles the primitive cell. At ζ = 0 the longitudinal modes have their shift for that direction.", "A negative frequency is an imaginary one.", "Wavevectors q are in the reciprocal axes of the conventional cell.", "The remaining notes are on the crystal's structure and ground state.", "The gap of a halide in r²SCAN is typically 25 to 35% too narrow, by our tests."], "caution": "Some of these results are doubtful; see the notes after them.", "values": {"has_imaginary_modes": true, "most_imaginary_frequency_cm-1": -51, "most_imaginary_at": "q = (1/2, 1/2, 0)", "highest_frequency_cm-1": 593, "optical_frequencies_at_gamma_cm-1": [81, 81, 87, 87, 88, 153, 164, 164, 171, 184, 184, 216, 216, 236, 276, 276, 296, 296, 298, 347, 407, 439, 439, 553], "highest_longitudinal_frequency_at_gamma_cm-1": 593, "frequencies_at_zone_boundary_cm-1": {"q = (1/2, 1/2, 0)": [-51, 40, 59, 83, 83, 93, 96, 135, 137, 180, 190, 196, 196, 236, 242, 252, 261, 263, 266, 319, 332, 339, 365, 383, 383, 475, 534], "q = (0, 0, 1)": [44, 44, 66, 66, 73, 89, 89, 98, 162, 162, 170, 181, 182, 182, 220, 220, 237, 275, 275, 296, 296, 330, 390, 409, 439, 439, 593], "q = (1/2, 0, 1/2)": [48, 66, 66, 72, 91, 117, 135, 142, 152, 169, 176, 190, 191, 233, 249, 255, 261, 262, 266, 290, 300, 324, 356, 425, 437, 448, 536]}, "dispersion_cm-1": {"(ζ, 0, 0)": {"ζ = 0": [0, 0, 0, 81, 81, 87, 88, 111, 153, 164, 171, 176, 184, 184, 216, 236, 251, 276, 296, 296, 298, 347, 351, 407, 439, 485, 553], "ζ = 1/2": [47, 66, 66, 76, 89, 117, 135, 144, 150, 169, 177, 190, 191, 233, 249, 254, 262, 263, 266, 290, 299, 326, 355, 425, 437, 448, 536], "ζ = 1": [44, 44, 66, 66, 73, 89, 89, 98, 162, 162, 170, 181, 182, 182, 220, 220, 237, 275, 275, 296, 296, 330, 390, 409, 439, 439, 593]}, "(ζ, ζ, 0)": {"ζ = 0": [0, 0, 0, 81, 81, 87, 88, 111, 153, 164, 171, 176, 184, 184, 216, 236, 251, 276, 296, 296, 298, 347, 351, 407, 439, 485, 553], "ζ = 1/4": [53, 73, 76, 88, 94, 101, 104, 114, 132, 152, 192, 196, 208, 209, 238, 244, 255, 282, 283, 292, 315, 341, 345, 390, 404, 493, 538], "ζ = 1/2": [-51, 40, 59, 83, 83, 93, 96, 135, 137, 180, 190, 196, 196, 236, 242, 252, 261, 263, 266, 319, 332, 339, 365, 383, 383, 475, 534]}, "(0, 0, ζ)": {"ζ = 0": [0, 0, 0, 81, 81, 87, 87, 153, 155, 164, 164, 171, 184, 184, 216, 216, 236, 276, 276, 296, 296, 330, 391, 407, 439, 439, 593], "ζ = 1/2": [27, 27, 42, 75, 75, 88, 88, 125, 163, 163, 170, 174, 183, 183, 218, 218, 236, 276, 276, 296, 296, 330, 390, 408, 439, 439, 593], "ζ = 1": [44, 44, 66, 66, 73, 89, 89, 98, 162, 162, 170, 181, 182, 182, 220, 220, 237, 275, 275, 296, 296, 330, 390, 409, 439, 439, 593]}}, "density_of_states": {"bin_width_cm-1": 40, "percent_of_modes": [1, 12, 13, 11, 9, 10, 13, 9, 7, 5, 4, 2, 2, 3, 0], "percent_imaginary": 0.2}, "mean_frequency_cm-1": null, "zero_point_energy_meV_per_atom": null, "vibrational_entropy_J_per_K_mol_atoms": null, "isochoric_heat_capacity_J_per_K_mol_atoms": null}, "structure": {"cell": {"a": 4.034, "c": 16.385}, "sites": [["Ba", "4e", 0, 0, 0.3495], ["Mg", "2a", 0, 0, 0], ["F", "4c", 0, 0.5, 0], ["F", "4d", 0, 0.5, 0.25], ["F", "4e", 0, 0, 0.1174]], "relaxed_in": "r²SCAN", "starting_structure": "a calculated one, made by putting other elements into a structure from the Materials Project or the Crystallography Open Database and relaxing it with the learned potential PET-OMat"}, "ground_state": {"method": "r²SCAN", "program": "our DFT code", "energy_above_hull_meV_per_atom": 7, "magnetic_order": "none"}, "notes_on_the_results": {"notes": ["There are imaginary modes at 2 of the 10 wavevectors that were calculated. The lowest calculated mode is 51i cm⁻¹ at q = (1/2, 1/2, 0). It has 100% of its kinetic energy on F, and moves the atoms mostly perpendicular to c. F moves furthest. So the crystal would distort at 0 K, unless zero-point motion prevents it. Heat can make such a structure stable, which harmonic phonons can't show.", "The sums over the modes don't count as values, since they need every mode to be real. With every imaginary mode, which is 0.2% of all, taken as a real one of the same size, the sums over the zone give a mean frequency of 229 cm⁻¹, a zero-point energy of 42.7 meV per atom, and at 298 K an entropy of 28.7 and a heat capacity of 22.1 J/(K·mol of atoms). The lowest gap in the spectrum runs from 494 to 534 cm⁻¹."]}, "run_times": {"this_property": ["Our DFT code, r²SCAN single point, 11 runs (9 atoms, 128 k-points): 9 to 17 s each on 4 vCPUs (AMD EPYC), summing to 2.7 min.", "Our DFT code, r²SCAN single point, 48 runs: from 7 s (18 atoms, 64 k-points) to 24 s (36 atoms, 32 k-points) on 16 vCPUs (AMD EPYC), summing to 12 min.", "Our DFT code, r²SCAN DFPT permittivity and Born charges with their ground state (9 atoms, 64 k-points, further k-points of its own for the field's response): 15 s on 4 vCPUs (AMD EPYC).", "phonopy, phonon spectrum and thermal properties from given force constants (9 atoms): 2 s on 4 vCPUs (Intel Xeon).", "phonopy, phonon density of states from given force constants (9 atoms): 2 s on 4 vCPUs (Intel Xeon).", "phonopy, phonon dispersion from given force constants (9 atoms): 1 s on 4 vCPUs (Intel Xeon).", "Together these used 3.3 vCPU-hours."]}}